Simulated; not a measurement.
{"formula": "CoGaGe2", "space_group": "Cmcm", "property": "Bader charges", "method": {"name": "r²SCAN, with Bader's analysis of the density", "program": "our DFT code", "known_error": "In our tests on over 100 crystals, our DFT code's and VASP's mean charges of an element differed by 0.01 e in the median, and by about 0.3 e at most, in perchlorates, where our DFT code's match a calculation with all the electrons."}, "notes": ["A Bader charge is not an oxidation state: in a salt it's usually smaller, and in an alloy it also counts how the atoms share the space.", "Our own script averages the atoms' charges, and gives any maximum of the density on a bond between two like atoms of a non-metal or metalloid to those atoms.", "Electrons between the atoms, as in an electride, count as an atom's unless the density has a maximum there.", "The remaining notes are on the crystal's structure and ground state.", "r²SCAN puts the magnetic metals Cr, Fe and Co too low in energy beside many of their compounds, so one that has been made can seem unstable, most of all where that element is among its competing phases."], "values": {"mean_charges_e": {"Co": -0.34, "Ga": 0.41, "Ge": -0.03}, "mean_basin_volumes_Å3": {"Co": 12.7, "Ga": 14.6, "Ge": 16.1}}, "structure": {"cell": {"a": 3.685, "b": 8.49, "c": 7.601}, "sites": [["Co", "4c", 0, 0.2139, 0.25], ["Ga", "4c", 0, 0.9273, 0.25], ["Ge", "8f", 0, 0.3566, 0.5462]], "relaxed_in": "r²SCAN", "starting_structure": "a calculated one from the Alexandria database"}, "ground_state": {"method": "r²SCAN", "program": "our DFT code", "energy_above_hull_meV_per_atom": 167, "magnetic_order": "none"}, "run_times": {"this_property": ["Our DFT code, r²SCAN single point with Bader charges (8 atoms, 800 k-points): 41 s on 4 vCPUs (AMD EPYC)."]}}